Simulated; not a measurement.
{"formula": "Co4Ir5", "space_group": "Immm", "property": "relaxed structure and formation energy", "method": {"name": "r²SCAN", "program": "our DFT code", "known_error": "On magnetic metals in our tests, it missed measured formation enthalpies by 0.08 eV per atom and volumes by 2% on average. Its competing phases and elements may have used one too. Put on one zero, their energies agreed within 0.13 meV per atom in nine of ten, but about one magnetic run in fifty ended in another state."}, "notes": ["A learned potential took the relaxation's first steps, and DFT finished it. No distortion of lower symmetry was looked for, except any that an order of spins or orbitals brings, so the crystal may be unstable against one.", "The values with spin–orbit coupling rest on a further run, with no atom moved and the spins started along c. All the others leave it out. In our tests on six compounds, our DFT code and VASP differed by 0.01 eV per atom on average in the coupling's effect on the formation energy.", "The hull is built from a list of measured and predicted phases of these elements, in the same method. Most of those were relaxed by a learned potential and then loosely by DFT, which in a few left the potential's cell as it was.", "In our tests the cohesive energies of 22 transition metals missed by 0.4 eV per atom on average, and a compound carries its elements' errors in proportion.", "The states at the Fermi level are averaged over about 0.1 eV.", "A label such as Ir1 counts that element's sites, in the structure's order.", "The formation energy is relative to ferromagnetic fcc Co (lower in r²SCAN than its usual form) and fcc Ir.", "Our list of phases has no other structure of this formula, so none was compared.", "r²SCAN puts the magnetic metals Cr, Fe and Co too low in energy beside many of their compounds, so one that has been made can seem unstable, most of all where that element is among its competing phases. In our tests, the formation energies of CoSb, Co₂P, Zr₂Co, HfCo₂, FeGe, FeSi and Cr₃Si lay about 0.1 to 0.2 eV per atom above measured ones, but those of Pt's alloys with Cr or Fe (CrPt₃, FePt, FePt₃ and Fe₃Pt) lay about as far below.", "r²SCAN can give a metal moments that are too large, or that the real one lacks, and can choose the wrong order."], "values": {"formation_energy_eV_per_atom": 0.071, "energy_above_hull_meV_per_atom": 71, "cohesive_energy_eV_per_atom": 5.99, "band_gap_eV": 0.0, "states_at_fermi_level_per_eV_per_atom": 1.04, "unenhanced_sommerfeld_coefficient_mJ_per_K2_per_mol_of_atoms": 2.45, "density_g_per_cm3": 17.15, "volume_Å3_per_atom": 12.87, "magnetic_order": "antiferromagnetic", "kind_of_order_is_decided_in_this_method": true, "net_moment_μB_per_formula_unit": 0.0, "formation_energy_with_spin_orbit_eV_per_atom": 0.06, "band_gap_with_spin_orbit_eV": 0.0, "states_at_fermi_level_with_spin_orbit_per_eV_per_atom": 1.07, "dimensions_of_bonding": 3, "is_polar": false, "nearest_neighbours_Å": {"Co–Ir": 2.57, "Ir–Ir": 2.6}, "neighbours": {"Co": "7 Ir (2 at 2.57, 4 at 2.61 and 1 at 2.66 Å) and 5 Co (1 at 2.60, 2 at 2.65 and 2 at 2.66 Å) [cuboctahedron]", "Ir1": "4 Ir (2 at 2.60 and 2 at 2.66 Å) and 8 Co at 2.61 Å [cuboctahedron]", "Ir2": "8 Ir at 2.60 to 2.72 Å and 4 Co at 2.61 Å [cuboctahedron]", "Ir3": "6 Co (4 at 2.57 and 2 at 2.66 Å) and 6 Ir (2 at 2.66 and 4 at 2.68 Å) [cuboctahedron]"}, "lowest_mixture_of_other_formulas": [{"formula": "Ir", "share_of_atoms": 0.556}, {"formula": "Co", "share_of_atoms": 0.444}], "energy_above_that_mixture_meV_per_atom": 71}, "structure": {"cell": {"a": 2.665, "b": 7.925, "c": 10.971}, "sites": [["Co", "8l", 0, 0.3357, 0.334], ["Ir", "2a", 0, 0, 0], ["Ir", "4g", 0, 0.3286, 0], ["Ir", "4i", 0, 0, 0.3275]], "relaxed_in": "r²SCAN", "before_relaxation": {"source": "a calculated one from the Alexandria database", "space_group": "Immm", "cell": {"a": 2.68, "b": 7.971, "c": 10.982}, "sites": [["Co", "8l", 0, 0.3327, 0.3321], ["Ir", "2a", 0, 0, 0], ["Ir", "4g", 0, 0.3271, 0], ["Ir", "4i", 0, 0, 0.3269]]}}, "run_times": {"relaxation_and_ground_state": ["The learned potential PET-OMat, first guess at the structure, which DFT may not use (9 atoms): 8 s on 4 vCPUs (AMD EPYC).", "Our DFT code, r²SCAN single point, 6 runs (9 atoms): from 10 s (81 k-points, spin-polarised) to 32 s (375 k-points, spin-polarised, light settings) on 4 vCPUs (AMD EPYC), summing to 2.1 min.", "Our DFT code, r²SCAN single point, 17 runs (spin-polarised): from 11 s (18 atoms, 192 k-points, light settings) to 96 s (18 atoms, 270 k-points, light settings) on 16 vCPUs (AMD EPYC), summing to 9.2 min.", "Our DFT code, r²SCAN relaxation, 6 runs (spin-polarised): from 17 s (9 atoms, 375 k-points, 5 steps) to 74 s (18 atoms, 168 k-points, 12 steps) on 16 vCPUs (AMD EPYC), summing to 3.9 min.", "Our DFT code, r²SCAN single point (9 atoms, 375 k-points, spin-polarised, light settings): 44 s on 4 vCPUs (AMD EPYC).", "Our DFT code, r²SCAN single point with band energies (18 atoms, 420 k-points, bands at 198 k-points, spin-polarised): 80 s on 16 vCPUs (AMD EPYC).", "Our DFT code, r²SCAN single point with density of states (18 atoms, 108 k-points, 864-point k-mesh for the density of states, spin-polarised): 35 s on 16 vCPUs (AMD EPYC).", "Our DFT code, r²SCAN+SOC single point with density of states (18 atoms, 108 k-points, 864-point k-mesh for the density of states): 17 min on 16 vCPUs (AMD EPYC).", "Together these used 8.7 vCPU-hours."]}}